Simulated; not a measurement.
{"title": "The residual resistivity of MoSi2 (C11b) with vacancies on sites of Si, 5.8 for each 100 of all its sites, which is 9% of its Si sites", "composition, at.%": {"Mo": 35.4, "Si": 64.6}, "the perfect crystal": "MoSi2 (C11b), I4/mmm (139)", "series": ["The residual resistivity of MoSi2 (C11b) with vacancies on sites of Si", "The residual resistivity of MoSi2 (C11b) with defects, about 6 for each 100 of all the crystal's sites", "The residual resistivity of silicides with vacancies on sites of Si, about 6 for each 100 of all the crystal's sites"], "method": "The Kubo–Greenwood formula, summed by our own script on the levels and velocities of plane-wave PAW DFT in VASP 6.6.1, in r²SCAN, PBEsol and LDA, all on structures that PBEsol relaxed at 400 eV on 2×2×2 k-points. Each method has one self-consistent run on each cell, on 8 other inequivalent k-points, at 400 eV, with a Gaussian smearing of 0.1 eV and the PBE PAW datasets Si and Mo. The runs have no spin, and no moments were tried. A periodic cell conducts perfectly by itself, so each one's conductivity, as a mean over directions, was summed with an added scattering rate η of 0.1 to 0.5 eV (a Lorentzian's half width), and fitted to 1/(ρ + aη) + cη. The result is the cells' mean ρ, and the extrapolation is our own. The atoms are at rest, so it leaves out phonons, as well as grain boundaries, surfaces, spin–orbit coupling and localisation beyond the cell.", "structures found by": "Three supercells of different shapes each had 63 Mo and 126 Si sites. In each, 11 random Si atoms were taken out. Each cell was shaken and relaxed on the learned potential PET-MAD, and PBEsol then relaxed its atoms and its cell. The disorder is frozen in, and wasn't annealed. We didn't calculate whether the crystal would hold so much, or would hold it in this form, so a real film may instead have other defects, clusters or a second phase.", "our tests": "We compared about 680 of our results with about 3 defects for each 100 sites, in PBEsol, with the dilute limit by another method and program, which they needn't match exactly. In hosts with ample carriers, about 530 defects with no spin gave a median of 0.99 times that limit, with four fifths between 0.78 and 1.22 times, and all between 0.3 and 2.5. Another 70 weak scatterers, whose limit is under 5 µΩ·cm, gave 0.8 to 2.3 times, and 34 that were run with spin 0.2 to 1.9. In semimetals and other hosts with few carriers, 46 gave 0.1 to 3.3 times. That leaves out the cases that we call unresolved and ten whose guests lay in another place, and no larger amount was compared. The functionals share these errors, so their spread is no bound on them.", "lab check": "This method narrowly passed its lab check on crystals. r²SCAN (or PBEsol, for three with moments) was off by a factor of 1.32 on average, where our limit for passing is 1.35, against the measured residual resistivities of 21 crystals with 2 to 26% of vacancies or solutes. It gave 0.6 to 1.3 times the measured value, but 3.5 times for one nitride whose perfect crystal is unstable. It put in the right order all ten pairs that differ only in amount, and whose measured values differ by over 20%. None had interstitials or exchanged atoms, and none was of NiAl, TiN, Ru, Mo, Rh or Ir.", "doubts": ["Some of these results are doubtful; see the notes after them."], "results": {"r²SCAN": {"the residual resistivity, in µΩ·cm": 200, "the same from each cell alone, µΩ·cm": [190, 208, 203], "the same from η of 0.2 to 0.6 eV, µΩ·cm": 208, "the same for the perfect crystal, which should give zero, µΩ·cm": 3.7, "states at the Fermi level, per eV and atom": 0.43, "the perfect crystal's states there": 0.068}, "PBEsol": {"the residual resistivity, in µΩ·cm": 186, "the same from each cell alone, µΩ·cm": [177, 193, 188], "the same from η of 0.2 to 0.6 eV, µΩ·cm": 195, "the same for the perfect crystal, which should give zero, µΩ·cm": 3.2, "states at the Fermi level, per eV and atom": 0.47, "the perfect crystal's states there": 0.081}, "LDA": {"the residual resistivity, in µΩ·cm": 184, "the same from each cell alone, µΩ·cm": [175, 191, 186], "the same from η of 0.2 to 0.6 eV, µΩ·cm": 193, "the same for the perfect crystal, which should give zero, µΩ·cm": 3.1, "states at the Fermi level, per eV and atom": 0.47, "the perfect crystal's states there": 0.082}}, "the methods' range, as % of their mean": 8, "the resistivity over the number of defects for each 100 of all the sites, µΩ·cm": {"r²SCAN": 34, "PBEsol": 32, "LDA": 32}, "each element's rough share of the states at the Fermi level within the atoms' spheres, in r²SCAN, %": {"Mo": 94, "Si": 6}, "the relaxed cells, in PBEsol": {"density, g/cm³": 6.23, "the perfect crystal's density, g/cm³": 6.35, "swelling over the perfect crystal with as many sites, % by volume (unsure by 0.5 points or more)": -1.4, "the largest principal strain of any cell against the perfect crystal, at equal volumes, % (unsure by up to 2 points)": 1.4, "rms move of the atoms from their sites, Å": 0.07, "shortest and typical distance from an atom of the first element to the nearest of the second, Å": {"Mo–Mo": [2.66, 3.12], "Mo–Si": [2.44, 2.55], "Si–Si": [2.49, 2.57]}}, "the first cell": {"vectors, Å": [[-11.062, 4.737, 3.931], [6.324, 9.468, 7.876], [1.573, 7.885, -11.801]], "atoms, Å": [["Si", 1.56, 7.87, -9.17], ["Si", 1.61, 7.84, -6.56], ["Si", -1.66, 10.94, -9.2], ["Si", -1.53, 11.05, -6.53], ["Si", -1.58, 4.75, -1.28], ["Si", -1.59, 4.71, 1.32], ["Si", 0.11, 6.32, -5.28], ["Si", 1.56, 11.02, -9.17], ["Si", 1.57, 11.02, -6.54], ["Si", 1.57, 4.78, -1.32], ["Si", 1.57, 4.75, 1.29], ["Si", -6.28, 12.63, -5.22], ["Si", -6.32, 12.61, -2.6], ["Si", -6.32, 6.3, 2.62], ["Si", -4.7, 14.15, -6.55], ["Si", -4.74, 7.89, -1.3], ["Si", -4.76, 7.9, 1.31], ["Si", -3.15, 9.39, -2.65], ["Si", -3.18, 12.61, -2.72], ["Si", -3.16, 6.3, 2.62], ["Si", -1.63, 14.15, -6.54], ["Si", -1.6, 7.92, 1.25], ["Si", -0.06, 9.39, -5.22], ["Si", -0.05, 9.37, -2.61], ["Si", -0.06, 12.61, -5.22], ["Si", -0.04, 12.57, -2.63], ["Si", 0.0, 6.33, 2.61], ["Si", 1.57, 14.18, -6.56], ["Si", 1.54, 7.87, -1.31], ["Si", 1.59, 7.95, 1.31], ["Si", 3.15, 9.4, -5.23], ["Si", 3.14, 9.46, -2.62], ["Si", 3.19, 12.6, -5.22], ["Si", 3.14, 12.6, -2.61], ["Si", 3.15, 6.32, 2.63], ["Si", 4.83, 14.09, -6.52], ["Si", -7.94, 11.05, 1.23], ["Si", -6.33, 15.77, -5.25], ["Si", -6.24, 15.84, -2.58], ["Si", -6.35, 9.47, 2.62], ["Si", -6.31, 9.46, 5.23], ["Si", -4.79, 11.04, -1.31], ["Si", -4.76, 11.04, 1.31], ["Si", -3.16, 15.71, -5.22], ["Si", -3.24, 15.86, -2.59], ["Si", -3.14, 9.47, 2.63], ["Si", -3.17, 9.46, 5.24], ["Si", -1.62, 10.96, -1.32], ["Si", -1.53, 11.04, 1.3], ["Si", -1.57, 7.89, 6.56], ["Si", -0.02, 15.78, -2.62], ["Si", 0.07, 9.53, 2.62], ["Si", 0.03, 9.5, 5.24], ["Si", 1.55, 11.01, -1.23], ["Si", 1.58, 7.89, 6.55], ["Si", 3.16, 15.82, -2.65], ["Si", 3.12, 9.55, 2.63], ["Si", 3.16, 9.47, 5.25], ["Si", 4.75, 11.05, -1.31], ["Si", 4.69, 11.08, 1.31], ["Si", 6.31, 15.74, -5.22], ["Si", 6.3, 15.77, -2.62], ["Si", -6.34, 12.64, 2.63], ["Si", -6.33, 12.65, 5.25], ["Si", -4.73, 14.24, -1.3], ["Si", -4.75, 14.2, 1.3], ["Si", -4.75, 17.36, 1.19], ["Si", -4.74, 11.06, 6.57], ["Si", -3.27, 18.84, -2.59], ["Si", -3.15, 12.63, 2.63], ["Si", -3.15, 12.65, 5.25], ["Si", -1.59, 14.18, -1.32], ["Si", -1.57, 14.21, 1.3], ["Si", -1.62, 17.36, -1.3], ["Si", -1.57, 17.36, 1.32], ["Si", -1.57, 11.05, 6.56], ["Si", -1.54, 11.05, 9.16], ["Si", 0.05, 12.61, 2.63], ["Si", 0.0, 12.64, 5.27], ["Si", 1.57, 14.21, -1.32], ["Si", 1.58, 14.15, 1.29], ["Si", 1.7, 17.48, -1.34], ["Si", 1.58, 17.34, 1.31], ["Si", 1.59, 11.07, 6.64], ["Si", 3.2, 12.71, 5.2], ["Si", 4.72, 14.19, -1.31], ["Si", 4.69, 14.17, 1.35], ["Si", 4.6, 17.47, -1.33], ["Si", -1.61, 7.85, -6.51], ["Si", 4.73, 11.07, 6.56], ["Si", -1.64, 1.57, 1.29], ["Si", 6.31, 12.67, 2.65], ["Si", 0.0, 3.24, -2.62], ["Si", -4.75, 14.24, 6.56], ["Si", -4.76, 14.23, 9.17], ["Si", -3.17, 15.8, 2.63], ["Si", -3.12, 15.85, 5.27], ["Si", -3.16, 12.62, 10.48], ["Si", -7.9, 11.04, -6.55], ["Si", -1.57, 14.27, 6.57], ["Si", -7.9, 4.74, 1.3], ["Si", 0.03, 15.76, 2.63], ["Si", 0.06, 15.81, 5.24], ["Si", -4.68, 10.95, -9.21], ["Si", -4.8, 11.07, -6.53], ["Si", -4.7, 4.76, -1.34], ["Si", -4.73, 4.71, 1.29], ["Si", -3.2, 6.27, -5.24], ["Si", -3.19, 18.93, 2.63], ["Si", -9.48, 9.46, -2.6], ["Si", -9.48, 6.34, 2.61], ["Si", -7.9, 14.19, -6.57], ["Si", -7.91, 7.91, 1.2], ["Si", -6.24, 9.44, -5.23], ["Si", -6.27, 9.43, -2.59], ["Mo", -11.06, 4.75, 3.93], ["Mo", -3.12, 3.2, -0.03], ["Mo", -1.53, 4.98, -3.85], ["Mo", -0.03, 6.31, -7.87], ["Mo", 0.0, 3.16, 0.01], ["Mo", 1.53, 4.77, -3.92], ["Mo", -7.9, 4.72, 3.92], ["Mo", -6.29, 6.3, 0.01], ["Mo", -4.7, 7.87, -3.95], ["Mo", -3.17, 9.5, -7.72], ["Mo", -3.17, 12.57, -7.9], ["Mo", -3.14, 6.33, 0.03], ["Mo", -1.58, 7.68, -3.92], ["Mo", 0.0, 9.44, -7.86], ["Mo", -0.01, 12.6, -7.87], ["Mo", -0.02, 6.32, 0.05], ["Mo", 1.57, 7.88, -3.94], ["Mo", -7.91, 14.19, -3.93], ["Mo", 3.14, 12.6, -7.87], ["Mo", 3.16, 6.32, 0.01], ["Mo", -7.9, 11.01, -3.97], ["Mo", -7.91, 7.89, 3.92], ["Mo", -6.28, 9.46, 0.02], ["Mo", -4.81, 11.04, -3.91], ["Mo", -4.74, 7.89, 3.93], ["Mo", -3.19, 9.49, 0.03], ["Mo", -1.57, 10.96, -3.93], ["Mo", -1.58, 7.89, 3.93], ["Mo", -0.03, 9.44, 0.0], ["Mo", 1.55, 11.01, -3.92], ["Mo", 1.59, 7.87, 3.94], ["Mo", 3.16, 9.45, -0.01], ["Mo", 4.69, 11.0, -3.9], ["Mo", 4.74, 7.92, 3.93], ["Mo", -6.29, 12.64, 0.03], ["Mo", -4.78, 14.22, -3.91], ["Mo", -6.32, 9.47, 7.78], ["Mo", -4.74, 11.06, 3.94], ["Mo", -3.16, 12.61, 0.0], ["Mo", -1.57, 14.22, -3.91], ["Mo", -3.16, 9.48, 7.86], ["Mo", -1.58, 11.06, 3.94], ["Mo", -0.02, 12.62, -0.02], ["Mo", 1.56, 14.17, -3.93], ["Mo", 1.54, 17.32, -3.96], ["Mo", 1.6, 11.07, 4.02], ["Mo", 3.15, 12.61, -0.04], ["Mo", 4.69, 14.22, -3.91], ["Mo", 3.2, 9.45, 7.84], ["Mo", 4.74, 11.1, 3.94], ["Mo", 6.33, 12.64, 0.0], ["Mo", -4.73, 14.23, 3.95], ["Mo", -3.12, 15.74, 0.03], ["Mo", -3.17, 12.63, 7.87], ["Mo", -1.57, 14.21, 3.93], ["Mo", 0.02, 15.79, 0.0], ["Mo", -0.03, 12.68, 7.84], ["Mo", 1.59, 14.16, 3.92], ["Mo", 3.16, 15.77, 0.01], ["Mo", -3.12, 18.97, 0.03], ["Mo", -3.2, 15.79, 7.89], ["Mo", -1.55, 17.38, 3.9], ["Mo", 0.0, 18.94, 0.0]]}, "notes_on_the_results": {"doubts": ["The perfect crystal has few or slow carriers, which so few k-points sample poorly, so with few or weak defects the value may be off severalfold."]}, "run_times": ["relaxations with the learned potential PET-MAD, and not DFT, 4 runs (178 to 189 atoms): 32 to 90 s each on 4 vCPUs (AMD EPYC).", "PBEsol relaxation, in VASP, 6 runs (178 to 189 atoms): 218 to 1,579 s each on 32 vCPUs (AMD EPYC, Intel Xeon).", "r²SCAN single point with optical matrix elements, in VASP, 6 runs (178 to 189 atoms): 730 to 1,631 s each on 32 vCPUs (AMD EPYC, Intel Xeon).", "PBEsol single point with optical matrix elements, in VASP, 6 runs (178 to 189 atoms): 611 to 1,245 s each on 32 vCPUs (AMD EPYC, Intel Xeon).", "LDA single point with optical matrix elements, in VASP, 6 runs (178 to 189 atoms): 639 to 3,853 s each on 32 vCPUs (AMD EPYC, Intel Xeon)."]}